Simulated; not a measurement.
{"material": "amorphous SiO₂/largely crystalline HfO₂ with an oxide layer of 75% Ba and 25% Ag", "family": "dipole layers between amorphous silica and largely crystalline hafnia", "design": {"dopant": "Ba", "codopant": "Ag", "share": 25}, "added_cations_1e14_per_cm2": {"Ag": 1.81, "Ba": 5.44}, "method": "Learned potentials made this structure. NEP89 quenched the two films, and PET-MAD relaxed them, and then, with every mass set to 25 u, melted the middle of the stack at 5000 K, held it at 3200 K for 4.5 ps, cooled it to 1400 K in 9 ps and then to 100 K, and relaxed it. r²SCAN at 500 eV (PAW, Γ point, dipole correction) then relaxed it for up to 12 steps, towards 0.12 eV/Å. Atoms tagged 0 stayed where the potentials put them, and those tagged 2 moved as one body. The undoped stacks' and crystalline oxides' values were calculated beforehand in the DFT code, with the same PAW files. A threshold shift is the vacuum step of a blank, which is the same stack with a layer of HfO₂, less this stack's.", "check_against_measurements": "This method missed its check: for six elements, differences between mean shifts were 0.32 V off, where 0.25 was allowed and predicting no change gives 0.44. That supports a large change's direction, and not its size. The other quantities are unchecked. No measured shift was compared for Ag. No measured shift was compared for Ba.", "limits": "There is no silicon channel, gate metal or fixed charge, and the layer was put at the interface by hand. The potentials have no explicit long-range electrostatics. PET-MAD's energies favour large dipoles more than r²SCAN's do, so it probably exaggerates differences between layers. The slab's free faces can set its gap. The melt's height is fixed by an assumed volume for each oxide, which the added thickness mostly repeats.", "note": "This is one small glass. Its step scatters from glass to glass by 0.6 to 1.2 V, depending on the layer, so only the mean of many is a prediction. A state's shares are as the DFT code divides it among the atoms, and another division would give other shares.", "zero_of_the_shifts": "The blank only adds HfO₂ to HfO₂, which should shift nothing, yet its vacuum step lies 0.26 ± 0.05 V from that of the stack with no layer, for an unknown cause. So the zero of these shifts is unsure by about that much, and those from the blank were mostly more negative than the measured ones.", "threshold_shift_of_all_cells_V": {"mean": -1.365, "standard_error": 0.095, "cells": 126, "mean_from_the_stack_with_no_layer": -1.102}, "r2SCAN": {"vacuum_step_hafnia_less_silica_eV": -0.632, "slab_gap_eV": 3.194, "highest_filled_state_shares": {"O": 0.43, "Si": 0.01, "Hf": 0.02, "Ba": 0.01, "Ag": 0.53}, "lowest_empty_state_shares": {"O": 0.55, "Si": 0.07, "Hf": 0.02, "Ba": 0.3, "Ag": 0.06}, "threshold_shift_V": -0.116, "largest_force_left_eV_per_angstrom": 0.117, "dopants": {"Ag": {"effective_coordination_number": 2.13, "oxygen_bond_angstrom": 2.084, "share_of_its_oxygens_on_Si": 0.5, "share_of_its_oxygens_on_Hf": 0.5}, "Ba": {"effective_coordination_number": 4.46, "oxygen_bond_angstrom": 2.613, "share_of_its_oxygens_on_Si": 0.43, "share_of_its_oxygens_on_Hf": 0.57}}, "Si_O_Si_bridges": 45, "oxygens_on_one_Si": 6, "O_O_bonds": 0}, "structure_from_the_learned_potentials": {"cell_angstrom": [10.5, 10.5, 29.0], "elements": "O Si Si O Si Si O O O O O O O O Si Si O Si O O Si O Si O O O O O O O O O Si Si Si Si O Si O O O O O O O O O Si Si Si O O Si O Si Si Si O O Si O Si O O O O O O O O Si O O O O Hf O Hf Hf O O Hf O O Hf O O O O O O O O O Hf O O O O Hf Hf O Hf Hf Hf O O Hf O Hf O O Hf Hf Hf O Hf O Hf Hf O Hf O O O O O O O O O O O O Hf O O Hf O O Hf Hf O O O Ba O Ba O Ba O Ba O O Ag Ba O Ag Ba", "tags": "001111010100100111101010100001111000001110011111100001000101111000001001212112212111211222221112121212211222212222211212111111122121111222211212111111111111111", "positions_angstrom": [[3.792, 8.636, 7.499], [7.759, 6.128, 5.766], [9.989, 1.164, 9.349], [3.297, 8.128, 11.632], [0.178, 8.726, 8.844], [1.828, 8.863, 11.634], [2.529, 9.743, 5.57], [4.142, 5.205, 9.742], [0.84, 8.974, 7.373], [9.751, 7.361, 8.825], [9.82, 1.981, 7.902], [0.315, 0.647, 5.882], [1.243, 8.683, 10.092], [5.934, 2.507, 5.476], [5.158, 8.145, 8.24], [5.548, 0.456, 13.1], [0.447, 1.751, 16.182], [3.108, 1.69, 8.71], [7.873, 5.549, 12.221], [5.305, 6.587, 7.858], [2.947, 1.354, 11.774], [7.894, 6.068, 7.377], [5.403, 4.412, 10.378], [7.062, 10.428, 5.43], [2.803, 3.225, 8.658], [6.581, 5.103, 5.318], [7.075, 1.338, 7.628], [5.059, 8.904, 5.193], [7.426, 7.683, 5.357], [5.194, 8.366, 9.84], [0.859, 8.263, 12.726], [6.521, 0.816, 10.108], [7.976, 4.729, 10.814], [0.003, 4.905, 5.905], [1.467, 10.311, 6.655], [2.9, 5.617, 5.699], [6.392, 8.9, 7.498], [5.436, 4.038, 5.783], [5.375, 4.464, 11.991], [5.658, 7.054, 12.148], [0.635, 1.886, 10.147], [0.161, 3.307, 5.752], [8.515, 2.015, 5.579], [5.706, 3.021, 9.691], [5.452, 9.57, 12.244], [2.114, 10.439, 12.173], [2.104, 2.618, 12.258], [7.499, 1.541, 11.165], [6.01, 1.652, 8.829], [7.073, 1.446, 6.009], [10.377, 5.223, 7.504], [4.625, 1.343, 8.207], [3.629, 8.592, 5.863], [9.187, 5.02, 9.773], [6.535, 8.962, 5.859], [9.963, 1.967, 6.282], [4.356, 5.309, 8.123], [4.365, 1.419, 12.577], [9.2, 5.596, 5.184], [6.255, 5.667, 12.714], [3.259, 1.098, 10.224], [4.889, 8.302, 11.437], [9.835, 10.086, 8.994], [1.372, 5.433, 5.231], [4.016, 4.548, 5.112], [2.956, 5.472, 7.324], [5.168, 4.098, 7.398], [2.117, 0.875, 7.728], [8.933, 1.016, 10.696], [3.246, 7.139, 5.291], [9.157, 5.873, 8.357], [7.016, 1.137, 12.653], [4.308, 7.494, 23.888], [4.136, 7.983, 16.556], [0.81, 10.308, 23.843], [6.047, 0.227, 19.766], [6.006, 9.349, 18.218], [0.81, 3.689, 22.353], [4.31, 8.94, 22.366], [9.434, 9.57, 17.988], [6.062, 5.104, 21.872], [2.575, 4.82, 19.67], [7.876, 9.258, 20.182], [6.363, 4.146, 18.005], [4.309, 3.688, 22.355], [9.533, 4.077, 18.117], [8.064, 2.403, 16.356], [6.062, 10.354, 21.882], [0.809, 5.054, 23.828], [7.808, 10.308, 23.842], [7.812, 5.055, 23.828], [2.56, 5.102, 21.872], [7.822, 4.216, 20.165], [0.6, 9.148, 20.179], [2.635, 10.496, 19.683], [7.807, 2.25, 23.884], [7.75, 7.701, 16.368], [7.807, 7.495, 23.887], [0.945, 1.166, 19.851], [6.059, 6.35, 23.458], [7.759, 8.235, 18.292], [4.308, 2.248, 23.886], [0.81, 8.942, 22.368], [9.231, 0.832, 16.374], [7.833, 2.701, 18.575], [2.56, 2.574, 22.071], [9.56, 7.827, 22.076], [7.81, 8.941, 22.367], [9.558, 10.354, 21.886], [5.888, 5.108, 19.691], [6.059, 7.827, 22.075], [2.559, 10.355, 21.884], [9.559, 6.349, 23.458], [9.558, 1.107, 23.467], [2.559, 6.35, 23.458], [4.345, 9.113, 20.249], [9.783, 5.178, 19.709], [0.81, 2.25, 23.883], [9.549, 0.139, 19.853], [6.059, 1.103, 23.465], [2.518, 8.815, 18.432], [0.584, 7.992, 18.389], [4.021, 6.124, 19.127], [2.431, 0.915, 17.767], [0.788, 3.85, 20.225], [9.235, 6.918, 18.808], [4.268, 1.12, 19.728], [9.559, 2.575, 22.073], [4.314, 10.306, 23.84], [9.376, 10.379, 14.671], [4.311, 5.054, 23.828], [1.117, 6.238, 19.276], [2.399, 3.734, 18.015], [7.828, 1.367, 20.187], [4.463, 7.976, 18.505], [9.56, 5.102, 21.871], [6.058, 2.575, 22.072], [7.808, 3.689, 22.354], [2.56, 7.828, 22.076], [4.342, 3.893, 20.255], [1.004, 2.291, 18.1], [2.559, 1.105, 23.466], [6.424, 1.376, 18.134], [0.81, 7.494, 23.887], [6.293, 5.449, 14.28], [2.452, 9.575, 15.691], [5.362, 0.288, 14.681], [8.057, 5.004, 16.137], [0.651, 7.938, 16.442], [9.561, 7.963, 14.397], [7.873, 3.166, 11.208], [10.435, 1.416, 12.875], [9.529, 1.548, 18.357], [6.38, 6.912, 18.994], [5.112, 6.699, 15.393], [4.536, 2.362, 17.008], [6.718, 5.284, 9.964], [6.532, 9.273, 15.572], [1.466, 4.297, 10.241]]}, "structure_after_r2SCAN": {"cell_angstrom": [10.5, 10.5, 29.0], "elements": "O Si Si O Si Si O O O O O O O O Si Si O Si O O Si O Si O O O O O O O O O Si Si Si Si O Si O O O O O O O O O Si Si Si O O Si O Si Si Si O O Si O Si O O O O O O O O Si O O O O Hf O Hf Hf O O Hf O O Hf O O O O O O O O O Hf O O O O Hf Hf O Hf Hf Hf O O Hf O Hf O O Hf Hf Hf O Hf O Hf Hf O Hf O O O O O O O O O O O O Hf O O Hf O O Hf Hf O O O Ba O Ba O Ba O Ba O O Ag Ba O Ag Ba", "tags": "001111010100100111101010100001111000001110011111100001000101111000001001212112212111211222221112121212211222212222211212111111122121111222211212111111111111111", "positions_angstrom": [[3.792, 8.636, 7.499], [7.759, 6.128, 5.766], [9.984, 1.164, 9.363], [3.371, 8.192, 11.61], [0.186, 8.713, 8.841], [1.841, 8.787, 11.617], [2.529, 9.743, 5.57], [4.16, 5.195, 9.74], [0.84, 8.974, 7.373], [9.735, 7.369, 8.812], [9.82, 1.981, 7.902], [0.315, 0.647, 5.882], [1.262, 8.629, 10.071], [5.934, 2.507, 5.476], [5.158, 8.145, 8.24], [5.582, 0.379, 13.078], [0.47, 1.62, 16.033], [3.109, 1.653, 8.729], [7.896, 5.488, 12.194], [5.305, 6.587, 7.858], [2.899, 1.232, 11.746], [7.894, 6.068, 7.377], [5.412, 4.379, 10.361], [7.062, 10.428, 5.43], [2.834, 3.196, 8.735], [6.581, 5.103, 5.318], [7.075, 1.338, 7.628], [5.059, 8.904, 5.193], [7.426, 7.683, 5.357], [5.252, 8.362, 9.832], [0.952, 8.029, 12.672], [6.538, 0.777, 10.095], [7.993, 4.684, 10.779], [0.003, 4.905, 5.905], [1.467, 10.311, 6.655], [2.9, 5.617, 5.699], [6.392, 8.9, 7.498], [5.436, 4.038, 5.783], [5.402, 4.386, 11.972], [5.663, 6.954, 12.097], [0.605, 1.922, 10.157], [0.161, 3.307, 5.752], [8.515, 2.015, 5.579], [5.706, 2.983, 9.693], [5.636, 9.466, 12.262], [1.99, 10.374, 12.169], [2.146, 2.546, 12.239], [7.518, 1.501, 11.155], [6.013, 1.625, 8.832], [7.073, 1.446, 6.009], [10.377, 5.223, 7.504], [4.625, 1.343, 8.207], [3.629, 8.592, 5.863], [9.207, 5.017, 9.763], [6.535, 8.962, 5.859], [9.963, 1.967, 6.282], [4.356, 5.309, 8.123], [4.336, 1.218, 12.502], [9.2, 5.596, 5.184], [6.276, 5.588, 12.694], [3.187, 0.946, 10.192], [4.966, 8.267, 11.428], [9.87, 10.087, 8.999], [1.372, 5.433, 5.231], [4.016, 4.548, 5.112], [2.956, 5.472, 7.324], [5.168, 4.098, 7.398], [2.117, 0.875, 7.728], [8.949, 0.947, 10.723], [3.246, 7.139, 5.291], [9.157, 5.873, 8.357], [7.0, 1.152, 12.643], [4.356, 7.327, 23.731], [4.147, 7.931, 16.414], [0.859, 10.141, 23.686], [6.107, 0.052, 19.612], [6.052, 9.175, 18.068], [0.858, 3.522, 22.196], [4.359, 8.773, 22.209], [9.474, 9.413, 17.836], [6.11, 4.936, 21.715], [2.627, 4.658, 19.51], [7.919, 9.088, 20.026], [6.404, 3.962, 17.868], [4.358, 3.521, 22.198], [9.609, 3.901, 17.978], [8.137, 2.279, 16.179], [6.11, 10.186, 21.725], [0.857, 4.887, 23.671], [7.856, 10.141, 23.686], [7.86, 4.888, 23.671], [2.608, 4.935, 21.715], [7.873, 4.051, 20.013], [0.631, 8.974, 20.024], [2.676, 10.332, 19.524], [7.856, 2.083, 23.727], [7.781, 7.593, 16.211], [7.856, 7.328, 23.73], [0.988, 1.003, 19.714], [6.107, 6.183, 23.301], [7.806, 8.073, 18.151], [4.356, 2.081, 23.729], [0.858, 8.775, 22.212], [9.251, 0.689, 16.246], [7.886, 2.538, 18.445], [2.609, 2.406, 21.914], [9.608, 7.66, 21.92], [7.858, 8.774, 22.21], [9.607, 10.187, 21.73], [5.926, 4.945, 19.539], [6.107, 7.66, 21.918], [2.607, 10.188, 21.727], [9.607, 6.182, 23.301], [9.606, 0.94, 23.31], [2.608, 6.183, 23.301], [4.39, 8.948, 20.091], [9.841, 5.013, 19.565], [0.858, 2.083, 23.726], [9.601, -0.024, 19.706], [6.107, 0.936, 23.308], [2.544, 8.648, 18.297], [0.621, 7.815, 18.24], [4.073, 5.952, 18.945], [2.44, 0.753, 17.619], [0.843, 3.677, 20.063], [9.269, 6.731, 18.635], [4.329, 0.943, 19.516], [9.607, 2.408, 21.916], [4.362, 10.139, 23.683], [9.466, 10.282, 14.52], [4.359, 4.887, 23.672], [1.157, 6.066, 19.12], [2.442, 3.576, 17.86], [7.879, 1.213, 20.056], [4.502, 7.819, 18.353], [9.609, 4.935, 21.714], [6.106, 2.408, 21.915], [7.856, 3.522, 22.197], [2.608, 7.661, 21.919], [4.385, 3.729, 20.097], [1.034, 2.151, 17.971], [2.608, 0.938, 23.309], [6.542, 1.166, 17.957], [0.858, 7.327, 23.73], [6.332, 5.342, 14.247], [2.408, 9.468, 15.556], [5.376, 0.243, 14.656], [8.109, 4.91, 16.09], [0.665, 7.772, 16.296], [9.54, 7.852, 14.243], [7.923, 3.12, 11.152], [10.406, 1.527, 12.944], [9.576, 1.383, 18.214], [6.426, 6.735, 18.819], [5.133, 6.61, 15.317], [4.582, 2.174, 16.901], [6.733, 5.235, 9.935], [6.531, 9.187, 15.494], [1.482, 4.272, 10.307]]}, "run_times": ["melt and quench of 2 cells with the learned potential PET-MAD, 64 runs (159 atoms): 2,078 to 5,082 s each on 4 vCPUs (AMD EPYC, Intel Xeon).", "r²SCAN relaxation, 126 runs (159 atoms): 127 to 819 s each on 16 vCPUs (AMD EPYC, Intel Xeon).", "HSE06 single point, 4 runs (159 atoms): 568 to 1,014 s each on 16 vCPUs (AMD EPYC, Intel Xeon)."]}